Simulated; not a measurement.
{"defect": "Al in place of Si", "place": "3.2 Å from the electrode's outer plane at interface 1, in the amorphous SiO₂", "stack": "amorphous SiO₂ between Mo(110) electrodes with 1.8 more O per nm²", "series": ["Al in place of the oxide's cation, in a stack of amorphous SiO₂ between Mo(110) electrodes with 1.8 more O per nm², by its depth", "Impurities in place of the oxide's cation at interface 1, in a stack of amorphous SiO₂ between Mo(110) electrodes with 1.8 more O per nm², by the element", "Al in place of the oxide's cation at the interface, for amorphous SiO₂ between electrodes, by the electrode"], "model": "The clean cell has 210 atoms and an area of 112 Å², with sides of 10.3 and 10.9 Å. It repeats the electrode and the oxide with no vacuum, so it's a shorted capacitor with two interfaces, whose outer planes of metal are 19.5 Å apart. The electrode is 5 atomic planes of bcc Mo(110). It has r²SCAN's lattice. The oxide has 2 O atoms beyond its formula for each interface. The learned potential PET-MAD melted the oxide and cooled it over 19 ps to its bulk's density, with springs that kept the electrode whole, the silica fully bonded and the layers from mixing. r²SCAN took the lowest of 2 such stacks, tried 14 local disturbances on it (none of the last round lowered it by over 0.06 eV), and relaxed its atoms and period. It is one model, and a real interface has many structures. A barrier comes from a straight line through the oxide's inner potentials, extended towards the metal, though in a glass they can bend. ", "method": "Plane-wave PAW DFT, with waves that fade out about a cutoff of 510 eV and end at 561, a shifted 2×2×1 k-mesh and 0.2 eV of Gaussian smearing, extrapolated to none. The meta-GGA r²SCAN relaxed all the atoms. The screened hybrid HSE06, the meta-GGA LAK and the GGA PBEsol are single points on its structures. Each functional's last run had a search for lower electronic states, and a free spin unless a note says otherwise. A hybrid gives the oxide the widest gap of these, and is the least suited to the metal. The learned potential PET-MAD relaxed 15 starts at this site. r²SCAN relaxed 3 of the resulting forms. Before r²SCAN's lowest form was chosen, another learned potential relaxed 64 distortions of the best so far, and r²SCAN relaxed 3 of the new forms that it gave. The lattice is the clean stack's. Every formation energy includes r²SCAN's step to a 4×4×1 mesh, which is −0.05 eV. The oxide's band edges are its bulk's in the same functional, lined up by the potential at its inner atoms. A glass's lie in the tails of its bands. The cell is neutral, so any charge on the defect comes from the electrodes, whose Fermi level sets it. Every value is for this cell's 8.9 × 10¹³ defects per cm², with no correction to a lone defect. Inside the oxide that density favours smaller charges, lowers a positive defect's levels and raises a negative one's. No value has vibrations or temperature.", "known_errors": "Against 10 measured barriers for electrons, in stacks with stoichiometric interfaces, HSE06 was 1.34 eV off on average (42% of their size), mostly too low. That failed our check, as it did no better between like cases than predicting no change. Against 8 measured barriers for electrons, in stacks with oxidised interfaces, HSE06 was 0.80 eV off on average (25% of their size), mostly too low. That failed our check, as it did no better between like cases than predicting no change. A defect's shift of the barrier had the measured sign in 9 of 9 cases in HSE06, as a median over sites, though 7 of those medians were under 0.1 eV. No formation energy or size of a shift was checked. Where this model's barriers differ from a real gate's, a defect inside the oxide can take another charge there, and its energy differs by about its charge times that. In r²SCAN, doubling the cell's area (at one k-point) lowered the formation energies of charged defects inside the oxide by 0.07 to 0.21 eV in HfO₂ (four cases, averaging 3.5% of their mean size) and by 0.4 to 0.5 eV in SiO₂ (three, 23%). It moved two in amorphous Al₂O₃ by −0.1 and +0.7 eV, the second of which had rebuilt the small cell's glass, and two at an interface by up to 0.06 eV. A harder search, from other random starts, agreed within 0.02 eV in 22 of 23 sampled cases, and lowered one O vacancy in a glass by 1.4 eV (23%). Both used only PET-MAD. Further starts from another learned potential lowered 5 of 50 cases by over 0.1 eV, by a median of 0.4 eV (19%) and up to 4.8, and the method says whether this case had those. No search annealed, so a lower form can still be missed, above all in a glass.", "notes": ["In r²SCAN the bonding also changed over 5 Å from the defect (Mo7–O154 and Mo11–O122), which is particular to this model, and the bands' shifts include that dipole."], "conventions": "A formation energy exchanges atoms with fcc Al and Si. A solid element has its r²SCAN structure and no spin, and a hybrid's energy for a metal is a doubtful zero. Edges and peaks count from the Fermi level, and the near atoms' places from the defect, with z rising through the oxide from interface 1 to 2. The barrier runs from the Fermi level to the oxide's conduction edge. The bands' shift fades towards a far electrode because the two are shorted. The barrier's shift follows that of the bands back to the nearer interface, and a positive one raises the electrode's effective work function. A peak is one in the density of Kohn–Sham states on the oxide's atoms near the defect, between −5 and +2.8 eV, and isn't a charge transition level. An orbital of both spins that lay wholly on those atoms would count as two states.", "the_site_in_the_clean_stack_in_r²SCAN": [{"atom": "Si175", "bonds_angstrom": ["O 1.63", "O 1.63", "O 1.66", "O 1.68"], "bader_charge": 3.31}], "formation_energy_eV": {"HSE06": -1.21, "LAK": -1.48, "r²SCAN": -1.31, "PBEsol": -1.08}, "electron_barrier_of_the_clean_interface_eV": {"HSE06": 3.04, "LAK": 2.46, "r²SCAN": 2.7, "PBEsol": 2.35}, "shift_of_that_barrier_eV": {"HSE06": 0.25, "LAK": 0.25, "r²SCAN": 0.25, "PBEsol": 0.24}, "agreement_of_the_functionals": {"formation_energy": "the same sign in all, with a spread of 0.40 eV, or 31% of its mean size", "shift_of_the_barrier": "the same sign in all, with a spread of 0.01 eV, or 4% of its mean size"}, "relaxed_structure": {"r²SCAN": {"bonds_angstrom": {"Al211": {"O190": 1.71, "O106": 1.75, "O193": 1.8, "O191": 1.84}}, "new_bonds_between_host_atoms_angstrom": {"Mo7–O154": 2.27, "Mo11–O122": 2.56, "Mo75–O193": 2.31, "Si92–O191": 1.81}, "largest_move_of_a_host_atom_angstrom": {"within 5 Å": 1.15, "beyond": 0.58}, "near_atoms_angstrom": {"Al211": [0.0, 0.0, 0.0], "O190": [-1.45, 0.9, 0.15], "O106": [0.3, -1.26, 1.18], "O193": [0.25, -0.32, -1.76], "O191": [1.71, 0.5, 0.46], "Si150": [1.89, -1.05, 1.22], "Si161": [-2.42, 1.04, -1.11], "O152": [2.46, -2.3, 0.34], "Si92": [2.89, 1.76, -0.08], "Mo72": [-1.46, -0.56, -3.11], "O158": [1.84, 2.96, 0.49], "O207": [2.58, 1.71, -1.76], "Mo75": [0.9, 1.4, -3.15], "Mo79": [1.19, -1.47, -3.2], "O88": [2.71, -0.92, 2.62], "O163": [3.96, 0.43, 0.21], "O110": [-3.95, 0.5, -0.78]}}}, "other_minima_without_the_electronic_search": {"r²SCAN": [{"eV_higher": 0.11, "bonded_to": "four O"}, {"eV_higher": 0.23, "bonded_to": "four O"}, {"eV_higher": 0.64, "bonded_to": "four O"}]}, "electrons": {"HSE06": {"oxide_edges_nearest_the_defect_in_the_clean_stack_eV": {"valence": -4.45, "conduction": 3.03}, "those_edges_as_the_layer_of_defects_shifts_them_eV": {"valence": -4.25, "conduction": 3.22}, "peaks_that_it_adds_in_that_gap": [{"eV": -3.95, "state": "filled", "states_on_the_near_atoms": 1.2, "mostly_on": ["O158", "O106", "O163", "O152"]}], "bader_electrons_gained_by_the_electrode": -0.36, "bader_charges": {"Al211": 2.57, "O190": -1.67, "O106": -1.65, "O193": -1.43, "O191": -1.68}, "their_changes_from_the_clean_stack": {"O190": 0.0, "O106": -0.01, "O193": 0.08, "O191": -0.03}, "spin_on_the_near_atoms_muB": 0.0, "shift_of_the_oxide's_bands_eV_by_distance_from_that_interface": {"5 Å": 0.2, "8 Å": 0.14, "10 Å": 0.07, "13 Å": 0.02, "16 Å": 0.01}}, "LAK": {"oxide_edges_nearest_the_defect_in_the_clean_stack_eV": {"valence": -3.77, "conduction": 2.45}, "those_edges_as_the_layer_of_defects_shifts_them_eV": {"valence": -3.58, "conduction": 2.64}, "peaks_that_it_adds_in_that_gap": [{"eV": -3.29, "state": "filled", "states_on_the_near_atoms": 0.4, "mostly_on": ["O158", "O163", "O106", "O152"]}], "bader_electrons_gained_by_the_electrode": -0.37, "bader_charges": {"Al211": 2.58, "O190": -1.68, "O106": -1.67, "O193": -1.44, "O191": -1.7}, "their_changes_from_the_clean_stack": {"O190": 0.01, "O106": 0.0, "O193": 0.09, "O191": -0.02}, "spin_on_the_near_atoms_muB": 0.0, "shift_of_the_oxide's_bands_eV_by_distance_from_that_interface": {"5 Å": 0.2, "8 Å": 0.14, "10 Å": 0.08, "13 Å": 0.03, "16 Å": 0.01}}, "r²SCAN": {"oxide_edges_nearest_the_defect_in_the_clean_stack_eV": {"valence": -3.67, "conduction": 2.69}, "those_edges_as_the_layer_of_defects_shifts_them_eV": {"valence": -3.47, "conduction": 2.89}, "peaks_that_it_adds_in_that_gap": [{"eV": -3.2, "state": "filled", "states_on_the_near_atoms": 0.5, "mostly_on": ["O158", "O163", "O106", "O152"]}], "bader_electrons_gained_by_the_electrode": -0.35, "bader_charges": {"Al211": 2.58, "O190": -1.67, "O106": -1.66, "O193": -1.41, "O191": -1.69}, "their_changes_from_the_clean_stack": {"O190": 0.0, "O106": -0.01, "O193": 0.09, "O191": -0.03}, "spin_on_the_near_atoms_muB": 0.0, "shift_of_the_oxide's_bands_eV_by_distance_from_that_interface": {"5 Å": 0.2, "8 Å": 0.14, "10 Å": 0.08, "13 Å": 0.03, "16 Å": 0.01}}, "PBEsol": {"oxide_edges_nearest_the_defect_in_the_clean_stack_eV": {"valence": -3.29, "conduction": 2.34}, "those_edges_as_the_layer_of_defects_shifts_them_eV": {"valence": -3.11, "conduction": 2.52}, "peaks_that_it_adds_in_that_gap": [{"eV": -2.84, "state": "filled", "states_on_the_near_atoms": 0.6, "mostly_on": ["O158", "O163", "O152", "O106"]}], "bader_electrons_gained_by_the_electrode": -0.34, "bader_charges": {"Al211": 2.52, "O190": -1.63, "O106": -1.61, "O193": -1.36, "O191": -1.65}, "their_changes_from_the_clean_stack": {"O190": 0.0, "O106": -0.01, "O193": 0.08, "O191": -0.03}, "spin_on_the_near_atoms_muB": 0.0, "shift_of_the_oxide's_bands_eV_by_distance_from_that_interface": {"5 Å": 0.19, "8 Å": 0.14, "10 Å": 0.07, "13 Å": 0.02, "16 Å": 0.0}}}, "run_times": ["search of the defect's forms with the learned potential PET-MAD (210 atoms): 367 s on 16 vCPUs (AMD EPYC).", "relaxation with r²SCAN, 8 runs (210 atoms): 91 to 493 s each on 16 vCPUs (AMD EPYC, Intel Xeon).", "single point with r²SCAN, 4 runs (210 atoms): 262 to 1,246 s each on 16 vCPUs (AMD EPYC, Intel Xeon).", "relaxations with a learned potential, and not DFT (210 atoms): 13 s on one shared H100.", "single point with HSE06, 2 runs (210 atoms): 173 to 191 s each on one H200.", "single point with LAK, 2 runs (210 atoms): 1,260 to 1,412 s each on 16 vCPUs (AMD EPYC).", "single point with PBEsol, 2 runs (210 atoms): 340 to 461 s each on 16 vCPUs (AMD EPYC)."]}